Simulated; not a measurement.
{"material": "amorphous SiO₂/largely crystalline HfO₂ with an oxide layer of 75% Ge and 25% Ce", "family": "dipole layers between amorphous silica and largely crystalline hafnia", "design": {"dopant": "Ge", "codopant": "Ce", "share": 25}, "added_cations_1e14_per_cm2": {"Ce": 1.81, "Ge": 5.44}, "method": "Learned potentials made this structure. NEP89 quenched the two films, and PET-MAD relaxed them, and then, with every mass set to 25 u, melted the middle of the stack at 5000 K, held it at 3200 K for 4.5 ps, cooled it to 1400 K in 9 ps and then to 100 K, and relaxed it. r²SCAN at 500 eV (PAW, Γ point, dipole correction) then relaxed it for up to 12 steps, towards 0.12 eV/Å. Atoms tagged 0 stayed where the potentials put them, and those tagged 2 moved as one body. The undoped stacks' and crystalline oxides' values were calculated beforehand in the DFT code, with the same PAW files. A threshold shift is the vacuum step of a blank, which is the same stack with a layer of HfO₂, less this stack's.", "check_against_measurements": "This method missed its check: for six elements, differences between mean shifts were 0.32 V off, where 0.25 was allowed and predicting no change gives 0.44. That supports a large change's direction, and not its size. The other quantities are unchecked. No measured shift was compared for Ce. No measured shift was compared for Ge.", "limits": "There is no silicon channel, gate metal or fixed charge, and the layer was put at the interface by hand. The potentials have no explicit long-range electrostatics. PET-MAD's energies favour large dipoles more than r²SCAN's do, so it probably exaggerates differences between layers. The slab's free faces can set its gap. The melt's height is fixed by an assumed volume for each oxide, which the added thickness mostly repeats.", "note": "This is one small glass. Its step scatters from glass to glass by 0.6 to 1.2 V, depending on the layer, so only the mean of many is a prediction. A state's shares are as the DFT code divides it among the atoms, and another division would give other shares.", "zero_of_the_shifts": "The blank only adds HfO₂ to HfO₂, which should shift nothing, yet its vacuum step lies 0.26 ± 0.05 V from that of the stack with no layer, for an unknown cause. So the zero of these shifts is unsure by about that much, and those from the blank were mostly more negative than the measured ones.", "threshold_shift_of_all_cells_V": {"mean": -0.281, "standard_error": 0.07, "cells": 121, "mean_from_the_stack_with_no_layer": -0.006}, "r2SCAN": {"vacuum_step_hafnia_less_silica_eV": -2.312, "slab_gap_eV": 0.549, "highest_filled_state_shares": {"O": 0.96, "Si": 0.04, "Hf": 0.0, "Ge": 0.0, "Ce": 0.0}, "lowest_empty_state_shares": {"O": 0.04, "Si": 0.0, "Hf": 0.0, "Ge": 0.0, "Ce": 0.96}, "threshold_shift_V": 1.564, "largest_force_left_eV_per_angstrom": 0.089, "dopants": {"Ce": {"effective_coordination_number": 2.41, "oxygen_bond_angstrom": 2.028, "share_of_its_oxygens_on_Si": 0.67, "share_of_its_oxygens_on_Hf": 0.5}, "Ge": {"effective_coordination_number": 4.19, "oxygen_bond_angstrom": 1.791, "share_of_its_oxygens_on_Si": 0.14, "share_of_its_oxygens_on_Hf": 0.67}}, "Si_O_Si_bridges": 43, "oxygens_on_one_Si": 11, "O_O_bonds": 0}, "structure_from_the_learned_potentials": {"cell_angstrom": [10.5, 10.5, 29.0], "elements": "O Si Si O Si Si O O O O O O O O Si Si O Si O O Si O Si O O O O O O O O O Si Si Si Si O Si O O O O O O O O O Si Si Si O O Si O Si Si Si O O Si O Si O O O O O O O O Si O O O O Hf O Hf Hf O O Hf O O Hf O O O O O O O O O Hf O O O O Hf Hf O Hf Hf Hf O O Hf O Hf O O Hf Hf Hf O Hf O Hf Hf O Hf O O O O O O O O O O O O Hf O O Hf O O Hf Hf O O Ge O Ge O O O O Ce Ge Ce O O O O O O O O Ge O Ge O Ge O", "tags": "001111010100100111101010100001111000001110011111100001000101111000001001212112212111211222221112121212211222212222211212111111122121111222211212111111111111111111111111", "positions_angstrom": [[3.792, 8.636, 7.571], [7.759, 6.128, 5.838], [9.149, 1.162, 9.301], [7.665, 1.902, 16.521], [0.056, 8.746, 8.885], [1.953, 8.109, 11.445], [2.529, 9.743, 5.642], [4.174, 5.044, 9.752], [0.84, 8.974, 7.445], [9.646, 7.406, 8.81], [9.82, 1.981, 7.973], [0.315, 0.647, 5.953], [1.155, 8.417, 10.072], [5.934, 2.507, 5.547], [5.158, 8.145, 8.312], [4.236, 3.517, 10.315], [8.134, 3.696, 11.743], [3.015, 1.145, 9.226], [7.361, 7.673, 14.12], [5.305, 6.587, 7.93], [4.954, 1.537, 14.186], [7.894, 6.068, 7.449], [7.169, 6.542, 13.03], [7.062, 10.428, 5.502], [7.544, 1.146, 9.876], [6.581, 5.103, 5.39], [7.075, 1.338, 7.699], [5.059, 8.904, 5.264], [7.426, 7.683, 5.429], [5.328, 8.378, 9.857], [4.951, 9.196, 12.232], [5.726, 2.837, 10.107], [9.041, 4.949, 11.319], [0.003, 4.905, 5.976], [1.467, 10.311, 6.726], [2.9, 5.617, 5.771], [6.392, 8.9, 7.569], [5.436, 4.038, 5.855], [1.26, 7.023, 12.415], [3.406, 7.276, 11.212], [3.971, 2.538, 14.977], [0.161, 3.307, 5.823], [8.515, 2.015, 5.65], [8.536, 6.237, 12.18], [6.271, 2.129, 13.508], [9.895, 1.983, 10.496], [4.002, 0.363, 10.432], [0.625, 1.403, 11.381], [6.124, 1.551, 9.006], [7.073, 1.446, 6.081], [10.377, 5.223, 7.575], [4.625, 1.343, 8.279], [3.629, 8.592, 5.935], [8.725, 5.102, 9.737], [6.535, 8.962, 5.93], [9.963, 1.967, 6.353], [4.356, 5.309, 8.194], [2.383, 9.493, 12.159], [9.2, 5.596, 5.255], [3.782, 10.291, 11.937], [8.449, 10.418, 14.549], [4.945, 7.867, 11.328], [9.654, 10.086, 9.18], [1.372, 5.433, 5.303], [4.016, 4.548, 5.184], [2.956, 5.472, 7.396], [5.168, 4.098, 7.47], [2.117, 0.875, 7.8], [6.328, 4.255, 18.174], [3.246, 7.139, 5.363], [9.157, 5.873, 8.428], [1.657, 0.825, 10.298], [4.282, 7.431, 23.816], [1.358, 2.636, 16.312], [0.785, 10.245, 23.772], [5.788, 10.129, 19.544], [2.148, 4.195, 18.083], [0.784, 3.625, 22.282], [4.285, 8.877, 22.294], [6.322, 1.621, 19.033], [6.037, 5.04, 21.8], [2.657, 9.949, 19.623], [5.169, 7.865, 15.657], [10.31, 0.281, 12.32], [4.284, 3.624, 22.284], [6.552, 5.13, 13.593], [3.935, 0.872, 13.119], [6.036, 10.29, 21.81], [0.784, 4.991, 23.756], [7.782, 10.244, 23.771], [7.786, 4.992, 23.757], [2.535, 5.039, 21.801], [8.173, 5.895, 15.93], [9.569, 4.204, 17.847], [0.745, 2.667, 18.322], [7.782, 2.187, 23.812], [3.62, 5.771, 16.416], [7.782, 7.432, 23.815], [4.305, 3.848, 20.07], [6.033, 6.287, 23.386], [5.901, 5.704, 19.446], [4.282, 2.185, 23.815], [0.784, 8.878, 22.297], [6.319, 3.661, 12.368], [9.555, 10.195, 19.54], [2.535, 2.51, 21.999], [9.534, 7.764, 22.005], [7.784, 8.878, 22.295], [9.533, 10.291, 21.815], [7.77, 2.885, 18.242], [6.033, 7.764, 22.004], [2.534, 10.291, 21.812], [9.533, 6.285, 23.387], [9.532, 1.043, 23.396], [2.534, 6.286, 23.386], [5.988, 7.127, 17.958], [9.255, 5.413, 19.822], [0.784, 2.187, 23.811], [6.989, 7.653, 16.121], [6.034, 1.039, 23.393], [8.099, 3.729, 20.114], [3.094, 3.931, 16.25], [7.297, 9.525, 16.872], [4.142, 1.0, 20.013], [0.751, 6.448, 19.604], [4.059, 2.471, 17.478], [9.496, 1.583, 18.799], [9.533, 2.512, 22.001], [4.288, 10.243, 23.768], [2.864, 9.005, 15.917], [4.285, 4.99, 23.757], [7.618, 6.379, 20.16], [9.217, 6.833, 18.265], [10.141, 9.177, 17.967], [4.014, 7.567, 17.211], [9.535, 5.039, 21.799], [6.032, 2.511, 22.0], [7.783, 3.626, 22.282], [2.535, 7.765, 22.004], [1.856, 4.178, 14.42], [2.39, 5.261, 19.732], [2.534, 1.042, 23.394], [7.715, 9.51, 19.971], [0.784, 7.431, 23.816], [9.862, 0.704, 13.945], [3.936, 6.355, 19.224], [7.262, 0.39, 15.798], [0.651, 6.544, 16.694], [1.777, 0.944, 18.517], [9.761, 2.464, 14.259], [5.534, 0.439, 15.262], [1.972, 5.029, 12.315], [9.564, 5.776, 16.869], [2.997, 0.337, 16.328], [4.23, 3.825, 11.911], [0.137, 4.74, 11.493], [4.347, 8.921, 20.26], [3.007, 2.773, 9.644], [1.34, 2.466, 12.472], [1.074, 0.726, 14.666], [4.364, 9.862, 17.981], [0.777, 3.724, 20.124], [4.666, 2.413, 19.091], [2.222, 8.307, 18.325], [1.032, 2.572, 14.376], [6.018, 6.823, 11.861], [0.535, 7.661, 18.166], [0.778, 9.363, 20.257]]}, "structure_after_r2SCAN": {"cell_angstrom": [10.5, 10.5, 29.0], "elements": "O Si Si O Si Si O O O O O O O O Si Si O Si O O Si O Si O O O O O O O O O Si Si Si Si O Si O O O O O O O O O Si Si Si O O Si O Si Si Si O O Si O Si O O O O O O O O Si O O O O Hf O Hf Hf O O Hf O O Hf O O O O O O O O O Hf O O O O Hf Hf O Hf Hf Hf O O Hf O Hf O O Hf Hf Hf O Hf O Hf Hf O Hf O O O O O O O O O O O O Hf O O Hf O O Hf Hf O O Ge O Ge O O O O Ce Ge Ce O O O O O O O O Ge O Ge O Ge O", "tags": "001111010100100111101010100001111000001110011111100001000101111000001001212112212111211222221112121212211222212222211212111111122121111222211212111111111111111111111111", "positions_angstrom": [[3.792, 8.636, 7.571], [7.759, 6.128, 5.838], [9.108, 1.12, 9.257], [7.401, 1.295, 16.446], [0.035, 8.716, 8.861], [2.007, 7.903, 11.315], [2.529, 9.743, 5.642], [4.172, 4.974, 9.742], [0.84, 8.974, 7.445], [9.597, 7.404, 8.801], [9.82, 1.981, 7.973], [0.315, 0.647, 5.953], [1.116, 8.298, 10.034], [5.934, 2.507, 5.547], [5.158, 8.145, 8.312], [4.171, 3.46, 10.295], [8.018, 3.516, 11.661], [2.988, 1.08, 9.22], [7.228, 7.323, 14.206], [5.305, 6.587, 7.93], [4.83, 1.236, 14.164], [7.894, 6.068, 7.449], [7.059, 6.311, 12.992], [7.062, 10.428, 5.502], [7.507, 1.095, 9.873], [6.581, 5.103, 5.39], [7.075, 1.338, 7.699], [5.059, 8.904, 5.264], [7.426, 7.683, 5.429], [5.48, 8.425, 9.832], [4.907, 9.131, 12.223], [5.664, 2.76, 10.143], [8.948, 4.768, 11.307], [0.003, 4.905, 5.976], [1.467, 10.311, 6.726], [2.9, 5.617, 5.771], [6.392, 8.9, 7.569], [5.436, 4.038, 5.855], [1.448, 6.68, 12.246], [3.495, 7.29, 10.942], [3.913, 2.246, 15.007], [0.161, 3.307, 5.823], [8.515, 2.015, 5.65], [8.485, 6.016, 12.24], [6.163, 1.836, 13.518], [9.857, 1.892, 10.486], [3.937, 0.239, 10.39], [0.519, 1.162, 11.338], [6.112, 1.515, 8.994], [7.073, 1.446, 6.081], [10.377, 5.223, 7.575], [4.625, 1.343, 8.279], [3.629, 8.592, 5.935], [8.758, 5.058, 9.734], [6.535, 8.962, 5.93], [9.963, 1.967, 6.353], [4.356, 5.309, 8.194], [2.322, 9.274, 12.129], [9.2, 5.596, 5.255], [3.676, 10.145, 11.883], [8.238, 9.957, 14.37], [5.003, 7.853, 11.248], [9.623, 10.052, 9.146], [1.372, 5.433, 5.303], [4.016, 4.548, 5.184], [2.956, 5.472, 7.396], [5.168, 4.098, 7.47], [2.117, 0.875, 7.8], [6.078, 3.683, 18.124], [3.246, 7.139, 5.363], [9.157, 5.873, 8.428], [1.611, 0.683, 10.279], [3.938, 6.711, 23.757], [1.104, 2.047, 16.269], [0.441, 9.525, 23.712], [5.458, 9.437, 19.505], [1.848, 3.508, 18.099], [0.44, 2.905, 22.222], [3.941, 8.157, 22.235], [5.976, 0.948, 18.973], [5.692, 4.32, 21.74], [2.296, 9.269, 19.558], [4.914, 7.212, 15.656], [10.151, -0.008, 12.161], [3.939, 2.904, 22.224], [6.36, 4.898, 13.427], [3.753, 0.739, 13.062], [5.692, 9.57, 21.75], [0.439, 4.271, 23.697], [7.438, 9.525, 23.712], [7.442, 4.272, 23.697], [2.19, 4.319, 21.741], [7.838, 5.244, 15.831], [9.244, 3.506, 17.775], [0.418, 1.995, 18.28], [7.437, 1.467, 23.753], [3.316, 5.213, 16.516], [7.437, 6.712, 23.756], [3.972, 3.134, 20.028], [5.689, 5.567, 23.327], [5.612, 5.076, 19.434], [3.938, 1.465, 23.755], [0.44, 8.159, 22.237], [6.225, 3.341, 12.312], [9.217, 9.509, 19.471], [2.19, 1.79, 21.94], [9.19, 7.044, 21.946], [7.44, 8.158, 22.236], [9.188, 9.571, 21.756], [7.428, 2.217, 18.192], [5.689, 7.044, 21.944], [2.189, 9.571, 21.753], [9.189, 5.566, 23.327], [9.188, 0.324, 23.336], [2.189, 5.567, 23.327], [5.692, 6.611, 18.036], [8.938, 4.706, 19.762], [0.44, 1.467, 23.752], [6.741, 7.052, 16.137], [5.689, 0.32, 23.334], [7.774, 3.027, 20.068], [2.824, 3.383, 16.286], [7.05, 8.965, 16.738], [3.798, 0.289, 19.997], [0.42, 5.771, 19.53], [3.724, 1.777, 17.451], [9.167, 0.897, 18.744], [9.189, 1.792, 21.942], [3.944, 9.523, 23.709], [2.586, 8.43, 15.854], [3.941, 4.271, 23.698], [7.333, 5.696, 20.175], [8.861, 6.116, 18.187], [9.794, 8.47, 17.909], [3.762, 7.008, 17.235], [9.19, 4.319, 21.74], [5.688, 1.792, 21.941], [7.438, 2.906, 22.223], [2.19, 7.045, 21.945], [1.608, 3.731, 14.505], [2.078, 4.608, 19.702], [2.19, 0.322, 23.335], [7.382, 8.832, 19.905], [0.44, 6.711, 23.756], [9.65, 0.271, 13.806], [3.634, 5.688, 19.27], [7.042, -0.188, 15.64], [0.304, 5.847, 16.621], [1.46, 0.278, 18.443], [9.533, 2.019, 14.206], [5.312, -0.019, 15.118], [1.846, 4.61, 12.429], [9.216, 5.074, 16.786], [2.78, -0.256, 16.232], [4.114, 3.686, 11.907], [0.025, 4.47, 11.584], [3.996, 8.237, 20.188], [2.93, 2.696, 9.679], [1.194, 2.153, 12.522], [0.84, 0.235, 14.566], [4.045, 9.223, 17.911], [0.414, 3.038, 20.073], [4.305, 1.69, 19.071], [1.884, 7.63, 18.248], [0.793, 2.109, 14.394], [6.036, 6.788, 11.804], [0.202, 6.962, 18.09], [0.435, 8.672, 20.196]]}, "run_times": ["melt and quench of 2 cells with the learned potential PET-MAD, 64 runs (168 atoms): 2,099 to 6,248 s each on 4 vCPUs (AMD EPYC, Intel Xeon).", "r²SCAN relaxation, 127 runs (168 atoms): 336 to 10,335 s each on 16 vCPUs (AMD EPYC, Intel Xeon).", "HSE06 single point, 4 runs (168 atoms): 605 to 1,280 s each on 16 vCPUs (AMD EPYC, Intel Xeon)."]}